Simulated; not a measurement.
{"series": "The Si vacancy on Co2Si (space group Pnma)", "what_changes": "the face", "about": "These values are gathered from the members' own records, and the series may have further members that aren't given here. A pair of members is compared in the methods that have both. The methods disagree on it if two put it in opposite orders, each by more than any stated margin, and it's otherwise too close to tell if one is within that margin. Signs are counted likewise. A percentage is null where the mean size is within the margin. Agreement between methods doesn't show that they're right.", "quantities": [{"quantity": "its migration barrier in the easiest direction, in eV", "methods_and_checks": ["Plane-wave DFT, on the structures of each member's meta-GGA, which began from a learned potential's search. PBEsol and RPBE are single points. A migration barrier is the highest saddle of the lowest route found on which the defect advances without end, over the lowest form that has the same atoms, which needn't lie on that route. The faces are bare and relaxed, and are ideal cuts unless a note says otherwise. A plane's energy here is the mean of an ideal cut's two sides, so a single face of another plane can be lower. This method missed its lab check. The main method differed from 11 measured barriers of a metal's own adatom, on faces of Al, Cu, Ir, Rh and W, by 22% on average (9 too high), and gave no value for 1 more. Our limit for passing is 20%. Vacancies, formation energies and compounds' faces are unchecked."], "members": [{"member": "(001)"}, {"member": "(010)"}, {"member": "(011)"}, {"member": "(100)"}, {"member": "(101)"}]}, {"quantity": "its activation energy in the easiest direction, with its effective formation from the bulk at the exact composition, in eV", "methods_and_checks": ["Plane-wave DFT, on the structures of each member's meta-GGA, which began from a learned potential's search. PBEsol and RPBE are single points. A migration barrier is the highest saddle of the lowest route found on which the defect advances without end, over the lowest form that has the same atoms, which needn't lie on that route. The faces are bare and relaxed, and are ideal cuts unless a note says otherwise. A plane's energy here is the mean of an ideal cut's two sides, so a single face of another plane can be lower. This method missed its lab check. The main method differed from 11 measured barriers of a metal's own adatom, on faces of Al, Cu, Ir, Rh and W, by 22% on average (9 too high), and gave no value for 1 more. Our limit for passing is 20%. Vacancies, formation energies and compounds' faces are unchecked."], "members": [{"member": "(001)"}, {"member": "(010)"}, {"member": "(011)"}, {"member": "(100)"}, {"member": "(101)"}]}]}